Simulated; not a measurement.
{"formula": "BaAu2F12", "space_group": "P-43m", "property": "effective masses", "method": {"name": "r²SCAN without spin–orbit coupling or phonons, as the bare bands' conductivity masses, averaged over each edge's carriers at 300 K", "program": "The DFT code and BoltzTraP2 26.3.1"}, "notes": ["The distance to the next band is the least at one k-point, among the states within 0.1 eV of the edge.", "A density-of-states mass gives the effective density of states at 300 K, and can lie under the conductivity mass where a band isn't parabolic.", "Spin–orbit coupling on its heavy atoms can change the masses markedly.", "Values are capped at 50 mₑ. A heavier mass is only rough, and the interpolation's noise can make it far too light.", "The remaining notes are on the crystal's structure and ground state.", "A real form can lie above another if it is made at high pressure or temperature. DFT can also misrank two forms, as r²SCAN puts rutile above anatase, and hcp Co above bcc.", "In our tests on compounds of Rh, Ir, Pd, Pt or Au with oxygen or a halogen, the gap in r²SCAN was typically 30 to 50% narrower than HSE06's, which may itself be too wide.", "With spin–orbit coupling a gap in r²SCAN is usually too narrow, so it needn't be nearer the real one than the gap without."], "caution": "Some of these results are doubtful; see the notes after them.", "values": {"electron_mass_mₑ": 6.1, "electron_density_of_states_mass_mₑ": 5.7, "effective_density_of_conduction_states_at_300_K_per_cm3": 3.4e+20, "conduction_bottom_at": "Γ", "distance_to_the_next_conduction_band_eV": 0.0, "hole_mass_mₑ": "over 50", "hole_density_of_states_mass_mₑ": 37, "effective_density_of_valence_states_at_300_K_per_cm3": 5.5e+21, "valence_top_at": "X", "distance_to_the_next_valence_band_eV": 0.0}, "structure": {"cell": {"a": 10.267}, "sites": [["Ba", "1a", 0, 0, 0], ["Ba", "3d", 0.5, 0, 0], ["Au", "4e", 0.2141, 0.2141, 0.2141], ["Au", "4e", 0.7164, 0.7164, 0.7164], ["F", "12i", 0.0858, 0.0858, 0.2654], ["F", "12i", 0.1578, 0.1578, 0.6496], ["F", "12i", 0.3356, 0.3356, 0.1507], ["F", "12i", 0.4049, 0.4049, 0.7804]], "relaxed_in": "r²SCAN", "starting_structure": "a measured one from the Crystallography Open Database"}, "ground_state": {"method": "r²SCAN", "program": "dft", "energy_above_hull_meV_per_atom": 39, "magnetic_order": "none"}, "notes_on_the_results": {"notes": ["Two bands meet at the conduction bottom.", "The valence band comes within 0.02 eV of its top at Γ too.", "Holes, whose edge lies at X: 140 mₑ in all directions. Their band comes within 0.02 eV of that edge at Γ, where the gap counts as direct. Their density-of-states mass, with all bands and valleys, is 36.6 mₑ. At the edge's own wavevector, the next band lies 0.02 eV lower. Among the states within 0.1 eV of the edge, that vertical distance falls to zero.", "The gap of these bands, 1.95 eV, is well under HSE06's with spin–orbit coupling, 3.40, so their edges may be other states than the real ones, or have other shapes.", "The remaining notes are on the crystal's structure and ground state.", "The crystal's relaxation moved far from the starting structure.", "Its volume ends 12% larger than in the measured structure from which it began, which is beyond the usual error.", "The crystal lies 39 meV per atom above another structure of this formula, one built by analogy with a form of BaSb₂F₁₂, in space group P1.", "The ground state's band edges weren't searched for again with spin–orbit coupling, so its gap with that may be too wide."], "on_the_method": {"known_error": "We have no test on bands as narrow as its electrons' and holes', whose masses depend strongly on the functional, and whose real carriers often hop as small polarons."}}, "run_times": {"this_property": ["r²SCAN single point with band energies, 4 runs (60 atoms, 3×3×3 k-mesh): from 37 s (bands at 8 k-points) to 7.2 min (bands at 320 k-points) on 16 vCPUs (AMD EPYC), summing to 15 min.", "BoltzTraP2, band interpolation and Boltzmann transport (60 atoms, 20 bands, 28 irreducible k-points): 3 s on 4 vCPUs (Intel Xeon).", "Together these used 3.9 vCPU-hours."]}}